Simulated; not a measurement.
{"formula": "YScNi2Sb2", "space_group": "Pm", "property": "electric field gradients and quadrupole couplings", "method": {"name": "r²SCAN", "program": "our DFT code", "known_error": "In our tests on 74 crystals, 83 quadrupole couplings of various elements lay typically 10% from the measured ones, and within 25% four times in five, though small ones can be far off."}, "notes": ["The gradients are for atoms at rest. Vzz is the tensor's principal value of largest size. A coupling is the size of eQVzz/h, for the isotope's tabulated quadrupole moment Q (Stone, IAEA, INDC(NDS)-0833, 2021). A site's number counts its element's sites in the structure's order.", "Spin–orbit coupling is left out, which can move the gradients at and beside Sb. In our tests it moved some heavy elements' by next to nothing, and Bi's in Bi₂Se₃ by over half."], "caution": "Some of these results are doubtful; see the notes after them.", "structure": {"cell": {"a": 8.79, "b": 4.386, "c": 13.163, "beta": 109.38}, "sites": [["Y", "1a", 0, 0, 0], ["Y", "1a", 0.2495, 0, 0.5001], ["Y", "1a", 0.5016, 0, 0.002], ["Y", "1b", 0.125, 0.5, 0.7493], ["Sc", "1a", 0.7471, 0, 0.4981], ["Sc", "1b", 0.376, 0.5, 0.2518], ["Sc", "1b", 0.6249, 0.5, 0.7484], ["Sc", "1b", 0.8739, 0.5, 0.2503], ["Ni", "1a", 0.1882, 0, 0.8755], ["Ni", "1a", 0.4413, 0, 0.3727], ["Ni", "1a", 0.6859, 0, 0.8692], ["Ni", "1a", 0.9296, 0, 0.3724], ["Ni", "1b", 0.0656, 0.5, 0.1328], ["Ni", "1b", 0.3236, 0.5, 0.628], ["Ni", "1b", 0.567, 0.5, 0.1334], ["Ni", "1b", 0.8043, 0.5, 0.6202], ["Sb", "1a", 0.125, 0, 0.2515], ["Sb", "1a", 0.382, 0, 0.7503], ["Sb", "1a", 0.6264, 0, 0.2535], ["Sb", "1a", 0.8661, 0, 0.7445], ["Sb", "1b", 0.2527, 0.5, 0.0053], ["Sb", "1b", 0.5043, 0.5, 0.498], ["Sb", "1b", 0.7506, 0.5, 0.0002], ["Sb", "1b", 0.9899, 0.5, 0.4959]], "relaxed_in": "r²SCAN", "starting_structure": "a calculated one from the Open Quantum Materials Database"}, "values": {"sites": {"Y1": {"Vzz_1e21_V_per_m2": -0.43, "asymmetry": 0.34}, "Y2": {"Vzz_1e21_V_per_m2": -1.32, "asymmetry": 0.06}, "Y3": {"Vzz_1e21_V_per_m2": -0.28, "asymmetry": 0.16}, "Y4": {"Vzz_1e21_V_per_m2": 0.52, "asymmetry": 0.36}, "Sc1": {"Vzz_1e21_V_per_m2": -0.189, "asymmetry": 0.64, "isotope": "45Sc", "quadrupole_coupling_size_MHz": 1.0, "highest_NQR_line_MHz": 0.206}, "Sc2": {"Vzz_1e21_V_per_m2": -0.072, "asymmetry": 0.52, "isotope": "45Sc", "quadrupole_coupling_size_MHz": 0.383, "highest_NQR_line_MHz": 0.08}, "Sc3": {"Vzz_1e21_V_per_m2": 0.5, "asymmetry": 0.17, "isotope": "45Sc", "quadrupole_coupling_size_MHz": 2.63, "highest_NQR_line_MHz": 0.563}, "Sc4": {"Vzz_1e21_V_per_m2": -0.27, "asymmetry": 0.46, "isotope": "45Sc", "quadrupole_coupling_size_MHz": 1.44, "highest_NQR_line_MHz": 0.302}, "Ni1": {"Vzz_1e21_V_per_m2": -0.32, "asymmetry": 0.08, "isotope": "61Ni", "quadrupole_coupling_size_MHz": 1.24, "highest_NQR_line_MHz": 0.622}, "Ni2": {"Vzz_1e21_V_per_m2": -1.35, "asymmetry": 0.02, "isotope": "61Ni", "quadrupole_coupling_size_MHz": 5.27, "highest_NQR_line_MHz": 2.63}, "Ni3": {"Vzz_1e21_V_per_m2": -1.71, "asymmetry": 0.8, "isotope": "61Ni", "quadrupole_coupling_size_MHz": 6.7, "highest_NQR_line_MHz": 3.69}, "Ni4": {"Vzz_1e21_V_per_m2": -1.35, "asymmetry": 0.27, "isotope": "61Ni", "quadrupole_coupling_size_MHz": 5.28, "highest_NQR_line_MHz": 2.67}, "Ni5": {"Vzz_1e21_V_per_m2": 1.8, "asymmetry": 0.96, "isotope": "61Ni", "quadrupole_coupling_size_MHz": 7.05, "highest_NQR_line_MHz": 4.03}, "Ni6": {"Vzz_1e21_V_per_m2": 2.16, "asymmetry": 0.04, "isotope": "61Ni", "quadrupole_coupling_size_MHz": 8.47, "highest_NQR_line_MHz": 4.23}, "Ni7": {"Vzz_1e21_V_per_m2": -1.98, "asymmetry": 0.87, "isotope": "61Ni", "quadrupole_coupling_size_MHz": 7.76, "highest_NQR_line_MHz": 4.34}, "Ni8": {"Vzz_1e21_V_per_m2": -1.15, "asymmetry": 0.02, "isotope": "61Ni", "quadrupole_coupling_size_MHz": 4.49, "highest_NQR_line_MHz": 2.25}, "Sb1": {"Vzz_1e21_V_per_m2": -5.84, "asymmetry": 0.49, "Vzz_axis": "at 56° to its shortest bond (to Ni)", "isotope": "121Sb", "quadrupole_coupling_size_MHz": 76.6, "highest_NQR_line_MHz": 22.0}, "Sb2": {"Vzz_1e21_V_per_m2": -3.73, "asymmetry": 0.27, "Vzz_axis": "at 29° to its shortest bond (to Ni)", "isotope": "121Sb", "quadrupole_coupling_size_MHz": 49.0, "highest_NQR_line_MHz": 14.5}, "Sb3": {"Vzz_1e21_V_per_m2": -3.45, "asymmetry": 0.92, "Vzz_axis": "at 55° to its shortest bond (to Ni)", "isotope": "121Sb", "quadrupole_coupling_size_MHz": 45.4, "highest_NQR_line_MHz": 12.1}, "Sb4": {"Vzz_1e21_V_per_m2": 2.99, "asymmetry": 0.4, "Vzz_axis": "towards a neighbouring Ni", "isotope": "121Sb", "quadrupole_coupling_size_MHz": 39.2, "highest_NQR_line_MHz": 11.4}, "Sb5": {"Vzz_1e21_V_per_m2": 3.51, "asymmetry": 0.29, "Vzz_axis": "at 54° to its shortest bond (to Ni)", "isotope": "121Sb", "quadrupole_coupling_size_MHz": 46.1, "highest_NQR_line_MHz": 13.6}, "Sb6": {"Vzz_1e21_V_per_m2": -3.04, "asymmetry": 0.98, "isotope": "121Sb", "quadrupole_coupling_size_MHz": 40.0, "highest_NQR_line_MHz": 10.6}, "Sb7": {"Vzz_1e21_V_per_m2": 6.23, "asymmetry": 0.04, "Vzz_axis": "at 53° to its shortest bond (to Ni)", "isotope": "121Sb", "quadrupole_coupling_size_MHz": 81.8, "highest_NQR_line_MHz": 24.5}, "Sb8": {"Vzz_1e21_V_per_m2": 3.69, "asymmetry": 0.14, "Vzz_axis": "towards a neighbouring Ni", "isotope": "121Sb", "quadrupole_coupling_size_MHz": 48.4, "highest_NQR_line_MHz": 14.5}}}, "ground_state": {"method": "r²SCAN", "program": "our DFT code", "energy_above_hull_meV_per_atom": 14, "magnetic_order": "none"}, "notes_on_the_results": {"notes": ["By Löwdin's projections, Sb1's p orbital along the axis of Vzz holds 1.31 electrons, and the two across it 1.31 each on average; Sb2's p orbital along the axis of Vzz holds 1.30 electrons, and the two across it 1.29 each on average; Sb7's p orbital along the axis of Vzz holds 1.30 electrons, and the two across it 1.30 each on average. These counts move charge from anions to cations, so they compare only between sites with like neighbours, and to about 0.03 electron. In our tests an imbalance of under 0.2 electron followed the gradient poorly.", "The gradient at Ni1, Ni2, Ni3, Ni4, Ni5, Ni6, Ni7 and Ni8 is less sure than the known error says. In our repeats of gradients over 0.3 × 10²¹ V/m² that passed our other checks, our DFT code's and VASP's sizes differed by over a quarter at 17 of 48 sites of Ni and 12 of 44 of Ir, against 4% of all others.", "Where the asymmetry is near 1, Vzz's sign and axis say little.", "The remaining notes are on the crystal's structure and ground state.", "The ground state's band edges weren't searched for again with spin–orbit coupling, so its gap with that may be too wide.", "Without spin–orbit coupling, a narrow gap in r²SCAN of a compound of Sb, Te, Hg or Tl can be too wide as well as too narrow."]}, "run_times": {"this_property": ["Our DFT code, r²SCAN single point with electric field gradients (24 atoms, 72 k-points): 49 s on 16 vCPUs (AMD EPYC).", "Our DFT code, r²SCAN single point (24 atoms, 72 k-points): 69 s on 16 vCPUs (AMD EPYC).", "Together these used 31 vCPU-minutes."]}}